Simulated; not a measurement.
{"material": "HfGa₃ on BP(110)", "family": "metallic compounds on III–V and II–VI semiconductors", "design": {"semiconductor": "BP", "face": "(110)", "contact": "HfGa3"}, "name": "HfGa₃ on BP(110)", "semiconductor": "BP", "semiconductor_face": "(110)", "contact": "HfGa3", "contact_structure": "relaxed from COD 1522705", "contact_space_group": "I4/mmm", "spin": "none, so any magnetic order is left out", "terminating_element": null, "segregated_element": null, "method": "Periodic cells of alternating semiconductor and contact, each with two interfaces and its own orientation of the contact, which takes the strain. The learned potential PET-MAD chose each cell's endings and arrangement. Our DFT code then relaxed all but the semiconductor's middle in r²SCAN (PAW, 480 eV). A barrier joins r²SCAN's Fermi level to the bulk's HSE06 band edges through the electrostatic potential in that middle, with spin–orbit coupling in the valence edge. It and the interface energy are means of the cell's two interfaces. The interface energy is against the bulk semiconductor and the strained contact, whose strain energy is the learned potential's, at the chemical potentials given, which are in the middle of any range that is left free, and against the pure element for any added atoms. That with no reservoir has each cell at the potentials that favour it least, of those that the two crystals allow. A relaxation has settled once its forces are under 0.12 eV/Å and the next step promises under 0.03 eV, or once they are under 0.35 eV/Å and two steps have gained under 0.03 eV.", "check_against_measurements": {"summary": "This method failed its comparison with measurements on such contacts. Against 47 published barriers of cleanly laid contacts on III–V crystals, nearly all pure metals and two on an antimony-covered face, it was 0.30 eV off (root mean square), and 0.19 eV too low on average. The difference between two contacts on one crystal was 0.22 eV off, which is worse than the 0.17 eV of predicting none, though the difference between two semiconductors under one metal did beat that. These compounds, the ordered alloys and interface energies are unchecked. So these values are this method's, and aren't known to be a real contact's.", "properties": {}}, "notes": ["every interface is clean and at 0 K; the search lets the outer 3 to 4 Å of each crystal mix, which for a reactive metal can take up most or all of the contact, as that may be only 11 Å thick", "the search is short and can miss the lowest arrangement, and the barriers have no image lowering or band bending", "the k-mesh is shifted to leave out the zone's centre, so states at a band's very edge aren't sampled; a negative barrier means that the Fermi level lies in the band, and its size is rough", "VASP supplied the band edges' small steps from the k-mesh to the true extrema, and the spin–orbit shift"], "caution": "Some of these results are doubtful; see the notes after them.", "electron_barrier_eV": 1.29, "hole_barrier_eV": 0.66, "hse06_band_gap_eV": 1.95, "interface_energy_J_per_m2": 1.57, "interface_energy_with_no_reservoir_J_per_m2": 1.9, "values_are": "means over the cells", "cells_without_a_result": 0, "barrier_standard_error_eV": 0.07, "barrier_standard_error_is": "from the 0.14 eV by which such a contact's cells usually scatter", "chemical_potentials_against_the_elements_eV": {"B": -0.48, "P": -0.48, "Hf": -0.82, "Ga": -0.28}, "cells": [{"contact_face": "(101)", "contact_strains_percent": [6.7, -4.1], "area_angstrom2": 58.1, "formula": "B53Ga31Hf13P57", "electron_barrier_eV": 1.32, "hole_barrier_eV": 0.62, "interface_energy_J_per_m2": 1.43, "k_mesh": [6, 4, 1], "largest_force_eV_per_angstrom": 0.077, "relaxation_settled": true, "thickest_mixed_layer_angstrom": 0.2, "contact_atoms": 44, "contact_atoms_over_3.6_angstrom_from_the_semiconductors": 26, "structure_from_the_learned_potential": {"lattice_angstrom": [[3.205, 4.532, 0.0], [-9.614, 4.532, 0.0], [4.829, -1.227, 36.042]], "species": ["Ga", "Ga", "Ga", "Ga", "Ga", "Ga", "Hf", "Hf", "Ga", "Hf", "P", "Ga", "P", "B", "B", "P", "P", "B", "B", "P", "P", "B", "P", "B", "B", "P", "P", "B", "B", "P", "P", "B", "P", "B", "B", "P", "B", "P", "B", "P", "B", "P", "B", "P", "B", "P", "B", "P", "B", "P", "B", "P", "B", "P", "B", "P", "B", "P", "B", "P", "B", "P", "B", "P", "B", "P", "B", "P", "B", "P", "B", "P", "B", "P", "B", "P", "B", "P", "B", "P", "B", "P", "B", "P", "B", "P", "B", "P", "B", "P", "B", "P", "B", "P", "B", "P", "B", "P", "B", "P", "P", "B", "P", "B", "B", "B", "P", "P", "P", "B", "B", "P", "P", "P", "B", "B", "P", "B", "P", "P", "P", "Ga", "Hf", "Ga", "Hf", "Hf", "Hf", "Ga", "Ga", "Ga", "Ga", "Ga", "Ga", "Ga", "Ga", "Ga", "Hf", "Hf", "Hf", "Ga", "Ga", "Ga", "Ga", "Ga", "Ga", "Ga", "Ga", "Ga", "Hf", "Hf", "Hf", "Ga", "Ga", "Ga"], "cartesian_positions_angstrom": [[1.963, 3.215, -14.748], [-5.275, 4.809, -14.633], [-2.822, 2.246, -14.31], [-1.986, 4.936, -13.85], [-4.575, 7.987, -13.677], [-0.1, 1.692, -13.592], [0.584, 4.565, -12.71], [-6.74, 5.969, -12.647], [-3.866, 5.919, -12.554], [-4.833, 3.117, -12.476], [-6.516, 8.478, -12.192], [-1.851, 3.101, -11.858], [-1.596, 5.73, -10.5], [-6.377, 4.474, -10.502], [-3.163, 4.461, -10.444], [-4.819, 5.581, -10.419], [-7.964, 5.678, -10.406], [0.036, 0.086, -10.378], [-0.038, 4.54, -10.379], [-1.614, 1.138, -10.36], [-6.402, 3.381, -8.893], [-4.802, 2.264, -8.82], [-6.39, 7.943, -8.84], [-4.796, 6.805, -8.836], [1.635, 2.289, -8.818], [-0.0, 3.397, -8.832], [-3.206, 3.403, -8.808], [-1.62, 2.285, -8.76], [-6.41, 4.531, -7.251], [-1.599, 5.669, -7.218], [-4.806, 5.67, -7.227], [0.015, 0.006, -7.218], [-8.001, 5.676, -7.221], [0.003, 4.527, -7.211], [-3.205, 4.54, -7.21], [-1.599, 1.127, -7.196], [-4.807, 6.799, -5.614], [-6.408, 3.402, -5.63], [-4.805, 2.267, -5.611], [-3.204, 3.4, -5.611], [-8.005, 6.798, -5.609], [-6.404, 7.934, -5.612], [-1.6, 2.266, -5.601], [0.002, 3.396, -5.61], [-6.409, 4.532, -4.006], [-4.807, 5.665, -4.006], [-3.205, 4.532, -4.006], [-1.602, 5.665, -4.006], [-9.614, 4.532, -4.006], [-8.012, 5.665, -4.006], [0.0, 4.532, -4.006], [-1.602, 1.133, -4.006], [-4.807, 6.798, -2.403], [-6.409, 3.399, -2.403], [-4.807, 2.266, -2.403], [-3.205, 3.399, -2.403], [-8.012, 6.798, -2.403], [-6.409, 7.931, -2.403], [-1.602, 2.266, -2.403], [0.0, 3.399, -2.403], [-6.409, 4.532, -0.801], [-4.807, 5.665, -0.801], [-3.205, 4.532, -0.801], [-1.602, 5.665, -0.801], [-6.409, 9.064, -0.801], [-8.012, 5.665, -0.801], [0.0, 4.532, -0.801], [-1.602, 1.133, -0.801], [-4.807, 6.798, 0.801], [-6.409, 3.399, 0.801], [-4.807, 2.266, 0.801], [-3.205, 3.399, 0.801], [-8.012, 6.798, 0.801], [-6.409, 7.931, 0.801], [-1.602, 2.266, 0.801], [0.0, 3.399, 0.801], [-6.409, 4.532, 2.403], [-4.807, 5.665, 2.403], [-3.205, 4.532, 2.403], [-1.602, 5.665, 2.403], [-9.614, 4.532, 2.403], [-8.012, 5.665, 2.403], [0.0, 4.532, 2.403], [-1.602, 1.133, 2.403], [-4.807, 6.798, 4.006], [-6.409, 3.399, 4.006], [-4.807, 2.266, 4.006], [-3.205, 3.399, 4.006], [-8.012, 6.798, 4.006], [-6.409, 7.931, 4.006], [-1.602, 2.266, 4.006], [0.0, 3.399, 4.006], [-6.416, 4.511, 5.631], [-4.816, 5.653, 5.606], [-3.198, 4.542, 5.643], [-1.592, 5.682, 5.624], [-9.626, 4.531, 5.601], [-8.016, 5.649, 5.6], [0.001, 4.536, 5.598], [-1.611, 1.142, 5.606], [-0.001, 3.393, 7.181], [1.592, 2.25, 7.186], [-6.431, 7.914, 7.19], [-1.612, 2.284, 7.207], [-4.851, 6.77, 7.202], [-4.771, 2.293, 7.24], [-6.429, 3.341, 7.243], [-3.179, 3.441, 7.296], [-1.612, 1.158, 8.785], [-0.063, 0.011, 8.746], [0.01, 4.515, 8.774], [-4.851, 5.618, 8.787], [-8.047, 5.625, 8.78], [-1.532, 5.708, 8.834], [-6.489, 4.431, 8.859], [-3.16, 4.645, 8.919], [0.028, 3.319, 10.346], [-8.071, 6.663, 10.413], [-6.719, 8.155, 10.457], [-6.851, 3.465, 10.699], [-3.195, 4.237, 10.9], [-4.574, 2.384, 10.916], [-5.823, 5.889, 11.124], [1.3, 5.09, 11.807], [-8.541, 4.625, 12.444], [-1.168, 3.317, 12.545], [-3.292, 6.208, 12.725], [1.665, 2.968, 13.394], [-0.506, 6.125, 13.448], [-5.675, 4.332, 13.549], [-5.562, 6.87, 13.999], [-0.527, 1.316, 14.34], [-2.884, 4.214, 14.435], [-5.38, 2.501, 15.318], [-7.5, 5.432, 15.23], [0.019, 4.071, 15.201], [-4.604, 5.341, 16.167], [-6.698, 8.301, 16.096], [-2.449, 2.23, 16.133], [-1.689, 5.016, 17.022], [-7.122, 3.534, 17.047], [0.405, 2.056, 17.013], [-4.313, 3.226, 17.907], [-6.49, 6.224, 17.87], [1.161, 4.804, 17.928], [-3.496, 6.034, 18.708], [-8.83, 4.59, 18.779], [-1.405, 3.038, 18.746], [-6.022, 4.311, 19.764], [1.517, 2.813, 19.711], [-0.67, 5.763, 19.737], [-3.183, 3.975, 20.535], [-5.271, 7.135, 20.448], [-0.946, 1.06, 20.523]]}, "structure_relaxed_in_r2scan": {"lattice_angstrom": [[3.205, 4.532, 0.0], [-9.614, 4.532, 0.0], [4.539, -0.907, 35.973]], "species": ["Ga", "Ga", "Ga", "Ga", "Ga", "Ga", "Hf", "Hf", "Ga", "Hf", "P", "Ga", "P", "B", "B", "P", "P", "B", "B", "P", "P", "B", "P", "B", "B", "P", "P", "B", "B", "P", "P", "B", "P", "B", "B", "P", "B", "P", "B", "P", "B", "P", "B", "P", "B", "P", "B", "P", "B", "P", "B", "P", "B", "P", "B", "P", "B", "P", "B", "P", "B", "P", "B", "P", "B", "P", "B", "P", "B", "P", "B", "P", "B", "P", "B", "P", "B", "P", "B", "P", "B", "P", "B", "P", "B", "P", "B", "P", "B", "P", "B", "P", "B", "P", "B", "P", "B", "P", "B", "P", "P", "B", "P", "B", "B", "B", "P", "P", "P", "B", "B", "P", "P", "P", "B", "B", "P", "B", "P", "P", "P", "Ga", "Hf", "Ga", "Hf", "Hf", "Hf", "Ga", "Ga", "Ga", "Ga", "Ga", "Ga", "Ga", "Ga", "Ga", "Hf", "Hf", "Hf", "Ga", "Ga", "Ga", "Ga", "Ga", "Ga", "Ga", "Ga", "Ga", "Hf", "Hf", "Hf", "Ga", "Ga", "Ga"], "cartesian_positions_angstrom": [[2.269, 2.976, -14.682], [-5.081, 4.659, -14.579], [-2.656, 1.959, -14.32], [-1.702, 4.748, -13.867], [-4.15, 7.746, -13.69], [0.14, 1.519, -13.602], [0.918, 4.296, -12.713], [-6.509, 5.813, -12.52], [-3.602, 5.632, -12.457], [-4.545, 2.936, -12.503], [-6.16, 8.342, -12.174], [-1.508, 2.916, -11.927], [-1.598, 5.698, -10.441], [-6.348, 4.473, -10.458], [-3.184, 4.461, -10.439], [-4.806, 5.624, -10.356], [-7.94, 5.685, -10.376], [0.101, 0.038, -10.378], [-0.064, 4.49, -10.424], [-1.584, 1.061, -10.378], [-6.389, 3.383, -8.851], [-4.805, 2.248, -8.797], [-6.371, 7.939, -8.81], [-4.783, 6.81, -8.805], [1.646, 2.289, -8.805], [-0.0, 3.375, -8.827], [-3.203, 3.372, -8.822], [-1.61, 2.247, -8.771], [-6.397, 4.53, -7.238], [-1.6, 5.652, -7.206], [-4.793, 5.664, -7.211], [0.02, 0.007, -7.215], [-7.992, 5.675, -7.21], [-0.003, 4.513, -7.211], [-3.2, 4.518, -7.218], [-1.6, 1.111, -7.194], [-4.8, 6.795, -5.609], [-6.403, 3.4, -5.618], [-4.805, 2.258, -5.609], [-3.204, 3.394, -5.608], [-8.0, 6.797, -5.607], [-6.397, 7.934, -5.608], [-1.603, 2.26, -5.605], [0.004, 3.389, -5.605], [-6.409, 4.532, -4.006], [-4.807, 5.665, -4.006], [-3.205, 4.532, -4.006], [-1.602, 5.665, -4.006], [-9.614, 4.532, -4.006], [-8.012, 5.665, -4.006], [0.0, 4.532, -4.006], [-1.602, 1.133, -4.006], [-4.807, 6.798, -2.403], [-6.409, 3.399, -2.403], [-4.807, 2.266, -2.403], [-3.205, 3.399, -2.403], [-8.012, 6.798, -2.403], [-6.409, 7.931, -2.403], [-1.602, 2.266, -2.403], [0.0, 3.399, -2.403], [-6.409, 4.532, -0.801], [-4.807, 5.665, -0.801], [-3.205, 4.532, -0.801], [-1.602, 5.665, -0.801], [-6.409, 9.064, -0.801], [-8.012, 5.665, -0.801], [0.0, 4.532, -0.801], [-1.602, 1.133, -0.801], [-4.807, 6.798, 0.801], [-6.409, 3.399, 0.801], [-4.807, 2.266, 0.801], [-3.205, 3.399, 0.801], [-8.012, 6.798, 0.801], [-6.409, 7.931, 0.801], [-1.602, 2.266, 0.801], [0.0, 3.399, 0.801], [-6.409, 4.532, 2.403], [-4.807, 5.665, 2.403], [-3.205, 4.532, 2.403], [-1.602, 5.665, 2.403], [-9.614, 4.532, 2.403], [-8.012, 5.665, 2.403], [0.0, 4.532, 2.403], [-1.602, 1.133, 2.403], [-4.807, 6.798, 4.006], [-6.409, 3.399, 4.006], [-4.807, 2.266, 4.006], [-3.205, 3.399, 4.006], [-8.012, 6.798, 4.006], [-6.409, 7.931, 4.006], [-1.602, 2.266, 4.006], [0.0, 3.399, 4.006], [-6.414, 4.514, 5.625], [-4.816, 5.657, 5.607], [-3.199, 4.55, 5.629], [-1.591, 5.684, 5.618], [-9.623, 4.536, 5.598], [-8.01, 5.654, 5.599], [0.0, 4.536, 5.594], [-1.61, 1.14, 5.602], [0.001, 3.392, 7.176], [1.6, 2.261, 7.181], [-6.427, 7.937, 7.196], [-1.609, 2.288, 7.185], [-4.85, 6.785, 7.195], [-4.769, 2.301, 7.22], [-6.424, 3.351, 7.241], [-3.177, 3.442, 7.264], [-1.618, 1.211, 8.811], [-0.063, 0.05, 8.742], [0.034, 4.527, 8.745], [-4.826, 5.63, 8.775], [-8.036, 5.663, 8.782], [-1.53, 5.698, 8.801], [-6.489, 4.436, 8.868], [-3.156, 4.632, 8.877], [0.15, 3.466, 10.379], [-8.035, 6.7, 10.432], [-6.675, 8.252, 10.466], [-6.887, 3.475, 10.688], [-3.24, 4.254, 10.853], [-4.529, 2.325, 10.884], [-5.834, 5.912, 11.096], [1.418, 5.231, 11.874], [-8.519, 4.795, 12.425], [-1.172, 3.522, 12.525], [-3.288, 6.268, 12.689], [1.787, 3.101, 13.501], [-0.531, 6.129, 13.561], [-5.669, 4.616, 13.584], [-5.279, 7.25, 14.201], [-0.494, 1.528, 14.36], [-3.153, 4.14, 14.297], [-5.477, 2.601, 15.254], [-7.463, 5.54, 15.202], [0.04, 4.166, 15.204], [-4.62, 5.436, 16.184], [-6.75, 8.475, 16.131], [-2.457, 2.352, 16.13], [-1.78, 5.125, 16.976], [-7.163, 3.631, 17.058], [0.339, 2.146, 17.06], [-4.379, 3.309, 17.872], [-6.553, 6.333, 17.85], [0.994, 4.85, 17.875], [-3.505, 6.123, 18.706], [-8.862, 4.699, 18.765], [-1.424, 3.159, 18.736], [-6.062, 4.422, 19.756], [1.482, 2.944, 19.714], [-0.674, 5.908, 19.727], [-3.272, 4.098, 20.497], [-5.29, 7.224, 20.432], [-1.017, 1.203, 20.473]]}}, {"contact_face": "(001)", "contact_strains_percent": [3.4, -5.6], "area_angstrom2": 72.6, "formula": "B60Ga50Hf20P60", "electron_barrier_eV": 1.22, "hole_barrier_eV": 0.73, "interface_energy_J_per_m2": 1.52, "k_mesh": [6, 2, 1], "largest_force_eV_per_angstrom": 0.065, "relaxation_settled": true, "thickest_mixed_layer_angstrom": 0.0, "contact_atoms": 70, "contact_atoms_over_3.6_angstrom_from_the_semiconductors": 50, "structure_from_the_learned_potential": {"lattice_angstrom": [[3.205, 4.532, 0.0], [-9.614, 9.064, 0.0], [5.112, -1.807, 35.693]], "species": ["Ga", "Ga", "Ga", "Ga", "Ga", "Ga", "Ga", "Ga", "Ga", "Ga", "Ga", "Ga", "Ga", "Hf", "Hf", "Hf", "Ga", "Ga", "Hf", "Hf", "P", "B", "B", "P", "P", "P", "B", "P", "B", "B", "P", "P", "P", "P", "B", "P", "B", "B", "B", "B", "B", "P", "B", "P", "B", "P", "B", "P", "B", "P", "B", "P", "B", "P", "B", "P", "B", "P", "B", "P", "B", "P", "B", "P", "B", "P", "B", "P", "B", "P", "B", "P", "B", "P", "B", "P", "B", "P", "B", "P", "B", "P", "B", "P", "B", "P", "B", "P", "B", "P", "B", "P", "B", "P", "B", "P", "B", "P", "B", "P", "B", "P", "B", "P", "B", "P", "B", "P", "B", "P", "B", "P", "B", "P", "B", "P", "B", "P", "B", "P", "B", "B", "B", "B", "P", "B", "P", "P", "P", "P", "B", "B", "B", "P", "P", "P", "P", "B", "B", "P", "Hf", "Hf", "Ga", "Ga", "Hf", "Hf", "Hf", "Ga", "Ga", "Ga", "Ga", "Ga", "Ga", "Ga", "Ga", "Ga", "Ga", "Ga", "Ga", "Ga", "Hf", "Hf", "Hf", "Hf", "Hf", "Ga", "Ga", "Ga", "Ga", "Ga", "Ga", "Ga", "Ga", "Ga", "Ga", "Ga", "Ga", "Ga", "Ga", "Ga", "Hf", "Hf", "Hf", "Hf", "Hf", "Ga", "Ga", "Ga", "Ga", "Ga"], "cartesian_positions_angstrom": [[-0.529, 6.969, -13.467], [-6.752, 7.289, -13.504], [-9.046, 8.816, -13.442], [-2.962, 8.43, -13.38], [1.646, 5.661, -13.29], [0.039, 3.429, -13.281], [-4.484, 5.995, -13.264], [-5.183, 9.822, -13.248], [-2.207, 4.805, -13.212], [-7.392, 11.079, -13.152], [-5.078, 7.889, -11.422], [-1.262, 8.079, -11.336], [-8.041, 7.961, -11.208], [-1.638, 2.949, -11.055], [1.694, 3.943, -10.954], [-3.241, 9.992, -10.818], [0.59, 1.265, -10.68], [-0.547, 5.596, -10.589], [-3.238, 5.919, -10.63], [-6.32, 10.206, -10.503], [-3.23, 8.007, -8.908], [-4.841, 6.783, -8.879], [-4.766, 11.274, -8.861], [-6.411, 7.966, -8.866], [-3.204, 3.476, -8.867], [0.044, 3.377, -8.862], [-1.602, 6.847, -8.825], [-6.416, 12.41, -8.839], [-7.997, 11.267, -8.793], [-1.606, 2.289, -8.774], [-4.812, 5.689, -7.248], [-1.597, 5.707, -7.237], [1.606, 5.661, -7.241], [-4.797, 10.197, -7.224], [-0.008, 4.556, -7.231], [-8.006, 10.162, -7.209], [-3.19, 4.582, -7.211], [0.003, -0.015, -7.202], [-6.398, 9.057, -7.19], [-3.202, 9.062, -7.194], [-4.803, 11.327, -5.608], [-6.405, 7.926, -5.602], [-1.591, 6.808, -5.608], [-3.197, 3.414, -5.621], [-4.806, 6.795, -5.611], [-3.201, 7.927, -5.608], [1.596, 2.26, -5.612], [-6.411, 12.452, -5.605], [-1.6, 2.265, -5.617], [-0.001, 3.405, -5.624], [-6.409, 9.064, -4.006], [-4.807, 10.197, -4.006], [-3.205, 4.532, -4.006], [-1.602, 5.665, -4.006], [-3.205, 9.064, -4.006], [-4.807, 5.665, -4.006], [0.0, 0.0, -4.006], [-8.012, 10.197, -4.006], [0.0, 4.532, -4.006], [1.602, 5.665, -4.006], [-4.807, 11.33, -2.403], [-6.409, 7.931, -2.403], [-1.602, 6.798, -2.403], [-3.205, 3.399, -2.403], [-4.807, 6.798, -2.403], [-3.205, 7.931, -2.403], [1.602, 2.266, -2.403], [-6.409, 12.463, -2.403], [-1.602, 2.266, -2.403], [0.0, 3.399, -2.403], [-6.409, 9.064, -0.801], [-4.807, 10.197, -0.801], [-3.205, 4.532, -0.801], [-1.602, 5.665, -0.801], [-3.205, 9.064, -0.801], [-4.807, 5.665, -0.801], [0.0, 0.0, -0.801], [-8.012, 10.197, -0.801], [0.0, 4.532, -0.801], [1.602, 5.665, -0.801], [-4.807, 11.33, 0.801], [-6.409, 7.931, 0.801], [-1.602, 6.798, 0.801], [-3.205, 3.399, 0.801], [-4.807, 6.798, 0.801], [-3.205, 7.931, 0.801], [1.602, 2.266, 0.801], [-6.409, 12.463, 0.801], [-1.602, 2.266, 0.801], [0.0, 3.399, 0.801], [-6.409, 9.064, 2.403], [-4.807, 10.197, 2.403], [-3.205, 4.532, 2.403], [-1.602, 5.665, 2.403], [-3.205, 9.064, 2.403], [-4.807, 5.665, 2.403], [0.0, 0.0, 2.403], [-8.012, 10.197, 2.403], [0.0, 4.532, 2.403], [1.602, 5.665, 2.403], [-4.807, 11.33, 4.006], [-6.409, 7.931, 4.006], [-1.602, 6.798, 4.006], [-3.205, 3.399, 4.006], [-4.807, 6.798, 4.006], [-3.205, 7.931, 4.006], [1.602, 2.266, 4.006], [-6.409, 12.463, 4.006], [-1.602, 2.266, 4.006], [0.0, 3.399, 4.006], [-6.412, 9.058, 5.612], [-4.809, 10.191, 5.608], [-3.207, 4.529, 5.618], [-1.609, 5.67, 5.624], [-3.199, 9.072, 5.608], [-4.805, 5.677, 5.621], [-0.001, -0.005, 5.608], [-8.011, 10.189, 5.601], [-0.012, 4.524, 5.612], [1.595, 5.65, 5.604], [1.603, 2.255, 7.19], [-4.813, 11.326, 7.194], [-1.608, 2.246, 7.201], [-4.801, 6.844, 7.211], [-0.004, 3.359, 7.208], [-1.62, 6.82, 7.231], [-6.41, 12.459, 7.225], [-3.208, 3.389, 7.24], [-3.208, 7.97, 7.237], [-6.424, 7.952, 7.249], [-3.219, 4.554, 8.77], [0.005, 4.465, 8.789], [-3.218, 9.108, 8.824], [1.582, 5.604, 8.838], [-4.82, 5.736, 8.867], [-1.57, 5.64, 8.862], [-8.028, 10.229, 8.867], [-6.383, 13.534, 8.862], [-6.457, 9.047, 8.879], [-4.843, 10.267, 8.906], [1.68, 3.411, 10.518], [-4.854, 8.173, 10.625], [-2.164, 7.862, 10.604], [-1.03, 3.528, 10.671], [-8.057, 7.726, 10.818], [0.079, 6.207, 10.953], [-3.253, 5.216, 11.056], [-0.041, 1.163, 11.218], [-6.088, 5.801, 11.347], [-6.689, 10.154, 11.423], [0.604, 4.28, 13.146], [-3.81, 7.078, 13.218], [-6.792, 12.092, 13.25], [-6.094, 8.261, 13.263], [-1.588, 5.689, 13.284], [-3.167, 3.416, 13.296], [-4.57, 10.705, 13.388], [-1.044, 2.024, 13.435], [-8.361, 9.554, 13.507], [-2.113, 9.264, 13.49], [-1.922, 7.464, 15.6], [-1.27, 3.857, 15.574], [2.543, 4.711, 15.591], [-6.42, 10.165, 15.536], [-5.79, 6.567, 15.588], [0.32, 6.105, 15.387], [0.95, 2.46, 15.579], [-8.029, 7.907, 15.941], [-4.173, 8.818, 15.602], [-3.522, 5.216, 15.547], [-3.239, 3.365, 17.793], [0.641, 4.315, 17.796], [-8.333, 9.772, 17.869], [-4.51, 10.572, 17.861], [-3.869, 6.997, 17.832], [-1.609, 5.697, 17.843], [-0.995, 1.973, 17.818], [-6.772, 11.952, 17.893], [-6.08, 8.367, 17.908], [-2.242, 9.305, 17.878], [-4.157, 8.843, 20.121], [-3.541, 5.165, 20.112], [0.302, 6.084, 20.161], [0.935, 2.481, 20.115], [-8.017, 7.915, 20.105], [-1.936, 7.451, 20.087], [-1.304, 3.818, 19.77], [2.548, 4.735, 20.08], [-6.405, 10.202, 20.258], [-5.767, 6.561, 20.249]]}, "structure_relaxed_in_r2scan": {"lattice_angstrom": [[3.205, 4.532, 0.0], [-9.614, 9.064, 0.0], [5.1, -1.839, 35.541]], "species": ["Ga", "Ga", "Ga", "Ga", "Ga", "Ga", "Ga", "Ga", "Ga", "Ga", "Ga", "Ga", "Ga", "Hf", "Hf", "Hf", "Ga", "Ga", "Hf", "Hf", "P", "B", "B", "P", "P", "P", "B", "P", "B", "B", "P", "P", "P", "P", "B", "P", "B", "B", "B", "B", "B", "P", "B", "P", "B", "P", "B", "P", "B", "P", "B", "P", "B", "P", "B", "P", "B", "P", "B", "P", "B", "P", "B", "P", "B", "P", "B", "P", "B", "P", "B", "P", "B", "P", "B", "P", "B", "P", "B", "P", "B", "P", "B", "P", "B", "P", "B", "P", "B", "P", "B", "P", "B", "P", "B", "P", "B", "P", "B", "P", "B", "P", "B", "P", "B", "P", "B", "P", "B", "P", "B", "P", "B", "P", "B", "P", "B", "P", "B", "P", "B", "B", "B", "B", "P", "B", "P", "P", "P", "P", "B", "B", "B", "P", "P", "P", "P", "B", "B", "P", "Hf", "Hf", "Ga", "Ga", "Hf", "Hf", "Hf", "Ga", "Ga", "Ga", "Ga", "Ga", "Ga", "Ga", "Ga", "Ga", "Ga", "Ga", "Ga", "Ga", "Hf", "Hf", "Hf", "Hf", "Hf", "Ga", "Ga", "Ga", "Ga", "Ga", "Ga", "Ga", "Ga", "Ga", "Ga", "Ga", "Ga", "Ga", "Ga", "Ga", "Hf", "Hf", "Hf", "Hf", "Hf", "Ga", "Ga", "Ga", "Ga", "Ga"], "cartesian_positions_angstrom": [[-0.639, 6.921, -13.388], [-6.758, 7.403, -13.446], [-9.064, 8.85, -13.463], [-2.964, 8.484, -13.362], [1.637, 5.732, -13.25], [0.021, 3.48, -13.251], [-4.49, 6.085, -13.268], [-5.179, 9.932, -13.225], [-2.254, 4.819, -13.176], [-7.444, 11.082, -13.108], [-4.983, 8.008, -11.534], [-1.215, 8.298, -11.407], [-8.178, 8.014, -11.276], [-1.615, 3.012, -11.016], [1.668, 3.995, -10.93], [-3.244, 10.161, -10.773], [0.616, 1.308, -10.712], [-0.544, 5.674, -10.607], [-3.201, 6.066, -10.656], [-6.33, 10.202, -10.514], [-3.229, 8.066, -8.912], [-4.823, 6.788, -8.882], [-4.763, 11.264, -8.865], [-6.406, 7.979, -8.869], [-3.199, 3.486, -8.838], [0.038, 3.377, -8.821], [-1.607, 6.888, -8.837], [-6.417, 12.416, -8.838], [-8.0, 11.267, -8.799], [-1.622, 2.268, -8.774], [-4.802, 5.703, -7.242], [-1.603, 5.723, -7.243], [1.602, 5.654, -7.234], [-4.801, 10.201, -7.215], [-0.015, 4.562, -7.228], [-8.015, 10.155, -7.218], [-3.19, 4.592, -7.211], [-0.005, -0.03, -7.2], [-6.401, 9.053, -7.18], [-3.197, 9.086, -7.188], [-4.803, 11.323, -5.601], [-6.405, 7.925, -5.597], [-1.596, 6.811, -5.611], [-3.198, 3.417, -5.623], [-4.807, 6.798, -5.606], [-3.204, 7.934, -5.609], [1.591, 2.253, -5.616], [-6.414, 12.443, -5.602], [-1.601, 2.264, -5.618], [-0.006, 3.407, -5.625], [-6.409, 9.064, -4.006], [-4.807, 10.197, -4.006], [-3.205, 4.532, -4.006], [-1.602, 5.665, -4.006], [-3.205, 9.064, -4.006], [-4.807, 5.665, -4.006], [0.0, 0.0, -4.006], [-8.012, 10.197, -4.006], [0.0, 4.532, -4.006], [1.602, 5.665, -4.006], [-4.807, 11.33, -2.403], [-6.409, 7.931, -2.403], [-1.602, 6.798, -2.403], [-3.205, 3.399, -2.403], [-4.807, 6.798, -2.403], [-3.205, 7.931, -2.403], [1.602, 2.266, -2.403], [-6.409, 12.463, -2.403], [-1.602, 2.266, -2.403], [0.0, 3.399, -2.403], [-6.409, 9.064, -0.801], [-4.807, 10.197, -0.801], [-3.205, 4.532, -0.801], [-1.602, 5.665, -0.801], [-3.205, 9.064, -0.801], [-4.807, 5.665, -0.801], [0.0, 0.0, -0.801], [-8.012, 10.197, -0.801], [0.0, 4.532, -0.801], [1.602, 5.665, -0.801], [-4.807, 11.33, 0.801], [-6.409, 7.931, 0.801], [-1.602, 6.798, 0.801], [-3.205, 3.399, 0.801], [-4.807, 6.798, 0.801], [-3.205, 7.931, 0.801], [1.602, 2.266, 0.801], [-6.409, 12.463, 0.801], [-1.602, 2.266, 0.801], [0.0, 3.399, 0.801], [-6.409, 9.064, 2.403], [-4.807, 10.197, 2.403], [-3.205, 4.532, 2.403], [-1.602, 5.665, 2.403], [-3.205, 9.064, 2.403], [-4.807, 5.665, 2.403], [0.0, 0.0, 2.403], [-8.012, 10.197, 2.403], [0.0, 4.532, 2.403], [1.602, 5.665, 2.403], [-4.807, 11.33, 4.006], [-6.409, 7.931, 4.006], [-1.602, 6.798, 4.006], [-3.205, 3.399, 4.006], [-4.807, 6.798, 4.006], [-3.205, 7.931, 4.006], [1.602, 2.266, 4.006], [-6.409, 12.463, 4.006], [-1.602, 2.266, 4.006], [0.0, 3.399, 4.006], [-6.41, 9.062, 5.608], [-4.807, 10.2, 5.609], [-3.206, 4.527, 5.62], [-1.611, 5.673, 5.625], [-3.2, 9.074, 5.614], [-4.802, 5.682, 5.625], [0.005, -0.004, 5.601], [-8.006, 10.194, 5.595], [-0.014, 4.52, 5.615], [1.597, 5.647, 5.602], [1.613, 2.258, 7.178], [-4.803, 11.351, 7.188], [-1.607, 2.235, 7.201], [-4.798, 6.852, 7.218], [-0.003, 3.359, 7.216], [-1.62, 6.825, 7.232], [-6.403, 12.473, 7.216], [-3.207, 3.386, 7.237], [-3.211, 7.984, 7.248], [-6.409, 7.968, 7.245], [-3.226, 4.529, 8.778], [0.009, 4.468, 8.8], [-3.216, 9.148, 8.843], [1.593, 5.626, 8.846], [-4.806, 5.742, 8.844], [-1.568, 5.642, 8.827], [-8.003, 10.258, 8.865], [-6.358, 13.542, 8.866], [-6.429, 9.057, 8.885], [-4.834, 10.331, 8.912], [1.685, 3.427, 10.495], [-4.813, 8.357, 10.68], [-2.159, 7.934, 10.623], [-0.986, 3.561, 10.712], [-8.058, 7.866, 10.783], [0.058, 6.256, 10.938], [-3.221, 5.268, 11.019], [-0.12, 1.228, 11.285], [-6.014, 6.032, 11.418], [-6.639, 10.268, 11.528], [0.554, 4.266, 13.11], [-3.866, 7.07, 13.196], [-6.793, 12.173, 13.228], [-6.106, 8.34, 13.28], [-1.603, 5.729, 13.256], [-3.179, 3.469, 13.266], [-4.585, 10.715, 13.356], [-1.079, 2.018, 13.46], [-8.381, 9.624, 13.469], [-2.243, 9.178, 13.393], [-1.985, 7.472, 15.529], [-1.323, 3.861, 15.526], [2.495, 4.707, 15.556], [-6.466, 10.196, 15.489], [-5.85, 6.543, 15.494], [0.26, 6.107, 15.347], [0.892, 2.474, 15.487], [-8.065, 7.92, 15.804], [-4.245, 8.801, 15.625], [-3.571, 5.209, 15.454], [-3.279, 3.36, 17.707], [0.581, 4.3, 17.742], [-8.372, 9.768, 17.798], [-4.547, 10.6, 17.79], [-3.928, 6.988, 17.76], [-1.655, 5.692, 17.751], [-1.035, 1.988, 17.752], [-6.822, 11.938, 17.82], [-6.145, 8.359, 17.836], [-2.283, 9.299, 17.779], [-4.213, 8.844, 20.018], [-3.58, 5.174, 19.984], [0.253, 6.118, 20.066], [0.88, 2.449, 20.049], [-8.082, 7.917, 20.008], [-1.987, 7.474, 20.019], [-1.335, 3.832, 19.749], [2.473, 4.718, 19.961], [-6.458, 10.186, 20.178], [-5.829, 6.558, 20.175]]}}, {"contact_face": "(103)", "contact_strains_percent": [5.9, -3.1], "area_angstrom2": 58.1, "formula": "B50Ga34Hf14P52", "electron_barrier_eV": 1.4, "hole_barrier_eV": 0.55, "interface_energy_J_per_m2": 1.61, "rough_electron_barriers_at_the_semiconductors_upper_and_lower_faces_from_the_field_in_its_middle_eV": [1.3, 1.5], "k_mesh": [4, 4, 1], "largest_force_eV_per_angstrom": 0.127, "relaxation_settled": true, "thickest_mixed_layer_angstrom": 0.0, "contact_atoms": 48, "contact_atoms_over_3.6_angstrom_from_the_semiconductors": 33, "structure_from_the_learned_potential": {"lattice_angstrom": [[6.409, 4.532, 0.0], [-6.409, 4.532, 0.0], [2.07, -2.944, 35.401]], "species": ["Hf", "Hf", "Ga", "Ga", "Ga", "Ga", "Ga", "Ga", "Hf", "Hf", "Ga", "Ga", "Hf", "P", "B", "P", "B", "P", "B", "B", "P", "B", "P", "P", "P", "B", "P", "B", "B", "B", "P", "B", "P", "B", "P", "B", "P", "B", "P", "B", "P", "B", "P", "B", "P", "B", "P", "B", "P", "B", "P", "B", "P", "B", "P", "B", "P", "B", "P", "B", "P", "B", "P", "B", "P", "B", "P", "B", "P", "B", "P", "B", "P", "B", "P", "B", "P", "B", "P", "B", "P", "B", "P", "B", "P", "B", "P", "B", "P", "B", "P", "B", "P", "B", "B", "B", "P", "P", "P", "P", "B", "P", "B", "P", "P", "B", "B", "B", "P", "B", "P", "B", "P", "P", "P", "Ga", "Hf", "Ga", "Hf", "Hf", "Ga", "Ga", "Ga", "Ga", "Ga", "Ga", "Hf", "Hf", "Ga", "Ga", "Ga", "Ga", "Ga", "Ga", "Hf", "Hf", "Ga", "Ga", "Ga", "Ga", "Ga", "Ga", "Hf", "Hf", "Ga", "Ga", "Ga", "Ga", "Ga", "Ga"], "cartesian_positions_angstrom": [[0.5, 2.816, -13.331], [3.586, 5.058, -13.274], [-4.046, 5.051, -13.015], [-0.874, 7.343, -12.874], [0.718, 5.424, -12.606], [-2.275, 3.066, -12.537], [-0.254, 0.478, -11.898], [3.264, 2.718, -11.892], [1.664, 7.489, -11.049], [-1.644, 5.042, -10.85], [1.685, 1.299, -10.571], [4.149, 5.631, -10.462], [1.638, 4.367, -10.416], [0.015, 7.805, -8.92], [-1.606, 6.708, -8.904], [-3.183, 3.415, -8.859], [1.63, 6.674, -8.838], [-0.121, 3.438, -8.804], [-1.643, 2.238, -8.781], [1.591, 2.396, -8.774], [3.304, 3.414, -8.748], [0.016, 9.043, -7.295], [1.587, 1.163, -7.26], [-1.611, 5.688, -7.239], [1.624, 5.638, -7.223], [-3.222, 4.565, -7.233], [4.826, 5.651, -7.208], [-0.028, 4.547, -7.184], [3.242, 4.525, -7.152], [1.606, 6.801, -5.617], [-0.001, 3.407, -5.6], [-1.601, 6.802, -5.611], [-3.206, 3.409, -5.629], [-1.591, 2.267, -5.608], [3.21, 3.391, -5.585], [1.596, 2.267, -5.61], [0.008, 7.936, -5.643], [-3.205, 4.532, -4.006], [1.602, 5.665, -4.006], [0.0, 0.0, -4.006], [-1.602, 5.665, -4.006], [0.0, 4.532, -4.006], [-1.602, 1.133, -4.006], [3.205, 4.532, -4.006], [1.602, 1.133, -4.006], [-1.602, 6.798, -2.403], [-3.205, 3.399, -2.403], [1.602, 2.266, -2.403], [0.0, 7.931, -2.403], [1.602, 6.798, -2.403], [0.0, 3.399, -2.403], [-1.602, 2.266, -2.403], [3.205, 3.399, -2.403], [-6.409, 4.532, -0.801], [-1.602, 5.665, -0.801], [3.205, 4.532, -0.801], [1.602, 1.133, -0.801], [-3.205, 4.532, -0.801], [1.602, 5.665, -0.801], [0.0, 4.532, -0.801], [-1.602, 1.133, -0.801], [1.602, 2.266, 0.801], [0.0, 7.931, 0.801], [-1.602, 2.266, 0.801], [3.205, 3.399, 0.801], [-1.602, 6.798, 0.801], [-3.205, 3.399, 0.801], [1.602, 6.798, 0.801], [0.0, 3.399, 0.801], [3.205, 4.532, 2.403], [1.602, 1.133, 2.403], [0.0, 4.532, 2.403], [-1.602, 1.133, 2.403], [0.0, 0.0, 2.403], [-1.602, 5.665, 2.403], [-3.205, 4.532, 2.403], [1.602, 5.665, 2.403], [-1.602, 2.266, 4.006], [3.205, 3.399, 4.006], [1.602, 6.798, 4.006], [0.0, 3.399, 4.006], [1.602, 2.266, 4.006], [0.0, 7.931, 4.006], [-1.602, 6.798, 4.006], [-3.205, 3.399, 4.006], [-0.003, 4.532, 5.625], [-1.604, 1.136, 5.6], [-3.203, 4.534, 5.615], [1.599, 5.661, 5.605], [3.205, 4.53, 5.604], [1.598, 1.124, 5.602], [-0.01, -0.005, 5.619], [-1.604, 5.672, 5.633], [1.582, 6.804, 7.188], [1.602, 2.257, 7.186], [-1.6, 2.278, 7.195], [3.188, 3.393, 7.207], [-3.213, 3.382, 7.212], [0.01, 3.389, 7.236], [-0.006, 7.925, 7.238], [-1.608, 6.789, 7.271], [4.809, 5.626, 8.726], [3.178, 4.587, 8.748], [-4.811, 5.656, 8.782], [1.558, 5.741, 8.814], [-3.213, 4.514, 8.809], [6.392, 4.522, 8.845], [0.029, 4.496, 8.87], [-1.592, 5.619, 8.891], [1.741, 2.194, 10.369], [3.079, 3.596, 10.407], [1.447, 6.902, 10.413], [-3.377, 3.458, 10.515], [0.348, 3.502, 10.645], [-0.006, 8.221, 10.66], [-1.602, 2.02, 10.842], [-2.625, 5.815, 11.294], [1.782, 5.466, 11.909], [0.674, 1.492, 12.454], [4.362, 4.023, 12.518], [-3.757, 3.957, 13.19], [-0.492, 6.211, 13.176], [-1.893, 1.912, 13.544], [1.574, 3.687, 13.927], [-3.008, 6.263, 14.18], [0.222, 8.474, 14.29], [2.028, 6.233, 14.782], [-1.189, 4.052, 14.896], [3.992, 4.08, 15.423], [0.697, 1.708, 15.456], [-0.594, 6.424, 15.939], [-3.749, 4.005, 16.121], [1.3, 4.125, 16.63], [-1.817, 1.872, 16.575], [0.048, 8.662, 17.266], [-3.141, 6.387, 17.216], [1.895, 6.432, 17.782], [-1.254, 4.183, 17.786], [3.777, 4.302, 18.207], [0.634, 1.986, 18.305], [-0.622, 6.491, 19.01], [-3.829, 4.218, 19.038], [-1.907, 1.987, 19.539], [1.291, 4.257, 19.565], [-0.029, 8.773, 20.17], [-3.249, 6.524, 20.137], [1.836, 6.66, 20.704], [-1.361, 4.414, 20.663], [3.814, 4.356, 21.228], [0.607, 2.083, 21.267]]}, "structure_relaxed_in_r2scan": {"lattice_angstrom": [[6.409, 4.532, 0.0], [-6.409, 4.532, 0.0], [1.989, -2.831, 35.42]], "species": ["Hf", "Hf", "Ga", "Ga", "Ga", "Ga", "Ga", "Ga", "Hf", "Hf", "Ga", "Ga", "Hf", "P", "B", "P", "B", "P", "B", "B", "P", "B", "P", "P", "P", "B", "P", "B", "B", "B", "P", "B", "P", "B", "P", "B", "P", "B", "P", "B", "P", "B", "P", "B", "P", "B", "P", "B", "P", "B", "P", "B", "P", "B", "P", "B", "P", "B", "P", "B", "P", "B", "P", "B", "P", "B", "P", "B", "P", "B", "P", "B", "P", "B", "P", "B", "P", "B", "P", "B", "P", "B", "P", "B", "P", "B", "P", "B", "P", "B", "P", "B", "P", "B", "B", "B", "P", "P", "P", "P", "B", "P", "B", "P", "P", "B", "B", "B", "P", "B", "P", "B", "P", "P", "P", "Ga", "Hf", "Ga", "Hf", "Hf", "Ga", "Ga", "Ga", "Ga", "Ga", "Ga", "Hf", "Hf", "Ga", "Ga", "Ga", "Ga", "Ga", "Ga", "Hf", "Hf", "Ga", "Ga", "Ga", "Ga", "Ga", "Ga", "Hf", "Hf", "Ga", "Ga", "Ga", "Ga", "Ga", "Ga"], "cartesian_positions_angstrom": [[0.617, 2.773, -13.317], [3.65, 5.036, -13.283], [-3.955, 5.013, -12.998], [-0.846, 7.338, -12.864], [0.724, 5.425, -12.62], [-2.171, 3.035, -12.486], [-0.266, 0.456, -11.818], [3.303, 2.722, -11.86], [1.705, 7.512, -11.012], [-1.697, 4.998, -10.72], [1.687, 1.347, -10.609], [4.12, 5.699, -10.49], [1.621, 4.356, -10.391], [0.014, 7.819, -8.89], [-1.598, 6.707, -8.885], [-3.169, 3.429, -8.819], [1.62, 6.689, -8.825], [-0.121, 3.431, -8.768], [-1.647, 2.234, -8.777], [1.586, 2.402, -8.783], [3.307, 3.402, -8.747], [0.014, 9.05, -7.29], [1.582, 1.168, -7.249], [-1.616, 5.676, -7.221], [1.619, 5.625, -7.22], [-3.23, 4.567, -7.218], [4.82, 5.644, -7.204], [-0.033, 4.539, -7.168], [3.233, 4.519, -7.156], [1.602, 6.794, -5.62], [-0.005, 3.4, -5.59], [-1.599, 6.802, -5.61], [-3.216, 3.405, -5.621], [-1.599, 2.267, -5.609], [3.209, 3.388, -5.584], [1.594, 2.27, -5.611], [0.009, 7.935, -5.637], [-3.205, 4.532, -4.006], [1.602, 5.665, -4.006], [0.0, 0.0, -4.006], [-1.602, 5.665, -4.006], [0.0, 4.532, -4.006], [-1.602, 1.133, -4.006], [3.205, 4.532, -4.006], [1.602, 1.133, -4.006], [-1.602, 6.798, -2.403], [-3.205, 3.399, -2.403], [1.602, 2.266, -2.403], [0.0, 7.931, -2.403], [1.602, 6.798, -2.403], [0.0, 3.399, -2.403], [-1.602, 2.266, -2.403], [3.205, 3.399, -2.403], [-6.409, 4.532, -0.801], [-1.602, 5.665, -0.801], [3.205, 4.532, -0.801], [1.602, 1.133, -0.801], [-3.205, 4.532, -0.801], [1.602, 5.665, -0.801], [0.0, 4.532, -0.801], [-1.602, 1.133, -0.801], [1.602, 2.266, 0.801], [0.0, 7.931, 0.801], [-1.602, 2.266, 0.801], [3.205, 3.399, 0.801], [-1.602, 6.798, 0.801], [-3.205, 3.399, 0.801], [1.602, 6.798, 0.801], [0.0, 3.399, 0.801], [3.205, 4.532, 2.403], [1.602, 1.133, 2.403], [0.0, 4.532, 2.403], [-1.602, 1.133, 2.403], [0.0, 0.0, 2.403], [-1.602, 5.665, 2.403], [-3.205, 4.532, 2.403], [1.602, 5.665, 2.403], [-1.602, 2.266, 4.006], [3.205, 3.399, 4.006], [1.602, 6.798, 4.006], [0.0, 3.399, 4.006], [1.602, 2.266, 4.006], [0.0, 7.931, 4.006], [-1.602, 6.798, 4.006], [-3.205, 3.399, 4.006], [0.0, 4.532, 5.62], [-1.601, 1.134, 5.598], [-3.205, 4.532, 5.612], [1.599, 5.658, 5.6], [3.207, 4.53, 5.601], [1.598, 1.124, 5.597], [-0.008, -0.004, 5.618], [-1.603, 5.668, 5.629], [1.582, 6.802, 7.178], [1.606, 2.253, 7.182], [-1.594, 2.281, 7.188], [3.192, 3.395, 7.201], [-3.213, 3.374, 7.204], [0.017, 3.388, 7.23], [-0.006, 7.925, 7.238], [-1.606, 6.791, 7.258], [4.824, 5.639, 8.727], [3.19, 4.6, 8.736], [-4.797, 5.654, 8.776], [1.562, 5.748, 8.811], [-3.216, 4.495, 8.797], [6.397, 4.526, 8.849], [0.035, 4.502, 8.856], [-1.594, 5.606, 8.87], [1.79, 2.233, 10.344], [3.118, 3.617, 10.376], [1.448, 6.916, 10.424], [-3.368, 3.47, 10.535], [0.336, 3.506, 10.638], [-0.012, 8.23, 10.675], [-1.612, 2.024, 10.85], [-2.567, 5.863, 11.291], [1.762, 5.409, 11.884], [0.72, 1.533, 12.404], [4.345, 4.038, 12.528], [-3.703, 4.033, 13.194], [-0.476, 6.242, 13.226], [-1.873, 1.956, 13.49], [1.545, 3.726, 13.914], [-3.004, 6.334, 14.192], [0.236, 8.551, 14.258], [2.055, 6.282, 14.739], [-1.193, 4.097, 14.889], [3.96, 4.135, 15.463], [0.694, 1.764, 15.504], [-0.586, 6.469, 15.974], [-3.796, 4.1, 16.044], [1.344, 4.171, 16.635], [-1.829, 1.914, 16.572], [0.064, 8.731, 17.273], [-3.155, 6.43, 17.251], [1.941, 6.476, 17.783], [-1.276, 4.22, 17.808], [3.854, 4.256, 18.378], [0.659, 2.022, 18.386], [-0.555, 6.516, 18.961], [-3.797, 4.271, 19.044], [-1.929, 2.052, 19.554], [1.303, 4.334, 19.592], [0.006, 8.81, 20.16], [-3.188, 6.553, 20.147], [1.856, 6.689, 20.813], [-1.299, 4.422, 20.771], [3.916, 4.417, 21.28], [0.6, 2.119, 21.246]]}}, {"contact_face": "(110)", "contact_strains_percent": [3.5, -5.0], "area_angstrom2": 72.6, "formula": "B70Ga35Hf12P70", "electron_barrier_eV": 1.2, "hole_barrier_eV": 0.75, "interface_energy_J_per_m2": 1.7, "rough_electron_barriers_at_the_semiconductors_upper_and_lower_faces_from_the_field_in_its_middle_eV": [1.12, 1.28], "k_mesh": [6, 2, 1], "largest_force_eV_per_angstrom": 0.15, "relaxation_settled": true, "thickest_mixed_layer_angstrom": 0.0, "contact_atoms": 47, "contact_atoms_over_3.6_angstrom_from_the_semiconductors": 28, "structure_from_the_learned_potential": {"lattice_angstrom": [[3.205, 4.532, 0.0], [-9.614, 9.064, 0.0], [-2.302, -0.491, 33.753]], "species": ["Ga", "Ga", "Ga", "Ga", "Ga", "Ga", "Hf", "Hf", "Hf", "Ga", "Ga", "Ga", "Ga", "Ga", "P", "B", "B", "P", "B", "P", "B", "B", "P", "P", "P", "P", "B", "B", "P", "P", "P", "B", "B", "B", "B", "B", "P", "P", "B", "B", "P", "B", "P", "P", "P", "B", "P", "B", "B", "P", "P", "P", "B", "B", "B", "P", "B", "P", "B", "P", "B", "P", "B", "P", "B", "P", "B", "P", "B", "P", "B", "P", "B", "P", "B", "P", "B", "P", "B", "P", "B", "P", "B", "P", "B", "P", "B", "P", "B", "P", "B", "P", "B", "P", "B", "P", "B", "P", "B", "P", "B", "P", "B", "P", "B", "P", "B", "P", "B", "P", "B", "P", "B", "P", "B", "P", "B", "P", "B", "P", "B", "P", "B", "P", "B", "P", "B", "P", "B", "P", "B", "P", "B", "P", "B", "B", "B", "P", "B", "P", "B", "P", "P", "P", "P", "B", "B", "P", "P", "P", "B", "B", "P", "B", "Ga", "Ga", "Ga", "Hf", "Ga", "Ga", "Hf", "Hf", "Ga", "Ga", "Ga", "Ga", "Ga", "Ga", "Ga", "Hf", "Hf", "Hf", "Ga", "Ga", "Ga", "Ga", "Ga", "Ga", "Ga", "Ga", "Ga", "Hf", "Hf", "Hf", "Ga", "Ga", "Ga"], "cartesian_positions_angstrom": [[-2.763, 9.923, -15.744], [-7.889, 10.0, -15.78], [-4.205, 7.837, -15.646], [-0.403, 5.518, -15.657], [-2.091, 3.17, -15.597], [-6.336, 12.256, -15.588], [-6.788, 7.714, -14.407], [0.507, 3.146, -14.349], [-1.571, 7.734, -14.215], [-5.209, 10.014, -13.995], [-4.359, 5.974, -13.944], [1.662, 5.68, -13.908], [-1.901, 4.972, -13.63], [-8.468, 9.684, -13.378], [-3.174, 7.971, -12.099], [-4.805, 11.3, -12.078], [-4.78, 6.867, -12.031], [-6.383, 12.474, -12.044], [1.557, 2.341, -12.018], [-3.164, 3.332, -12.037], [-1.622, 6.771, -11.98], [-1.574, 2.232, -11.976], [-6.414, 7.922, -11.954], [-0.047, 3.418, -11.907], [-4.792, 5.673, -10.48], [-4.79, 10.18, -10.483], [-3.17, 9.079, -10.464], [-3.21, 4.523, -10.438], [-8.01, 10.227, -10.437], [1.622, 5.634, -10.42], [-1.606, 5.66, -10.416], [-6.391, 13.583, -10.404], [-6.414, 9.093, -10.41], [0.002, 4.565, -10.365], [-4.795, 6.806, -8.852], [-4.797, 11.321, -8.849], [-3.196, 7.947, -8.846], [-3.203, 3.396, -8.825], [-1.594, 2.263, -8.819], [-1.607, 6.804, -8.818], [-6.393, 12.459, -8.814], [1.608, 2.279, -8.812], [-6.406, 7.935, -8.823], [0.002, 3.404, -8.791], [-4.803, 5.673, -7.236], [-3.2, 9.068, -7.23], [-4.802, 10.195, -7.232], [-3.204, 4.534, -7.22], [0.007, -0.001, -7.21], [-8.006, 10.197, -7.217], [-1.604, 5.669, -7.216], [1.606, 5.664, -7.213], [-6.405, 9.061, -7.216], [-0.0, 4.537, -7.198], [-4.804, 11.328, -5.618], [-6.407, 7.932, -5.611], [-1.604, 6.8, -5.61], [-3.205, 3.401, -5.613], [-4.804, 6.798, -5.618], [-3.204, 7.936, -5.618], [1.604, 2.267, -5.61], [-6.406, 12.462, -5.609], [-1.601, 2.267, -5.609], [0.001, 3.4, -5.604], [-6.409, 9.064, -4.006], [-4.807, 10.197, -4.006], [-3.205, 4.532, -4.006], [-1.602, 5.665, -4.006], [-3.205, 9.064, -4.006], [-4.807, 5.665, -4.006], [0.0, 0.0, -4.006], [-8.012, 10.197, -4.006], [0.0, 4.532, -4.006], [1.602, 5.665, -4.006], [-4.807, 11.33, -2.403], [-6.409, 7.931, -2.403], [-1.602, 6.798, -2.403], [-3.205, 3.399, -2.403], [-4.807, 6.798, -2.403], [-3.205, 7.931, -2.403], [1.602, 2.266, -2.403], [-6.409, 12.463, -2.403], [-1.602, 2.266, -2.403], [0.0, 3.399, -2.403], [-6.409, 9.064, -0.801], [-4.807, 10.197, -0.801], [-3.205, 4.532, -0.801], [-1.602, 5.665, -0.801], [-3.205, 9.064, -0.801], [-4.807, 5.665, -0.801], [0.0, 0.0, -0.801], [-8.012, 10.197, -0.801], [0.0, 4.532, -0.801], [1.602, 5.665, -0.801], [-4.807, 11.33, 0.801], [-6.409, 7.931, 0.801], [-1.602, 6.798, 0.801], [-3.205, 3.399, 0.801], [-4.807, 6.798, 0.801], [-3.205, 7.931, 0.801], [1.602, 2.266, 0.801], [-6.409, 12.463, 0.801], [-1.602, 2.266, 0.801], [0.0, 3.399, 0.801], [-6.409, 9.064, 2.403], [-4.807, 10.197, 2.403], [-3.205, 4.532, 2.403], [-1.602, 5.665, 2.403], [-3.205, 9.064, 2.403], [-4.807, 5.665, 2.403], [0.0, 0.0, 2.403], [-8.012, 10.197, 2.403], [0.0, 4.532, 2.403], [1.602, 5.665, 2.403], [-4.807, 11.33, 4.006], [-6.409, 7.931, 4.006], [-1.602, 6.798, 4.006], [-3.205, 3.399, 4.006], [-4.807, 6.798, 4.006], [-3.205, 7.931, 4.006], [1.602, 2.266, 4.006], [-6.409, 12.463, 4.006], [-1.602, 2.266, 4.006], [0.0, 3.399, 4.006], [-6.417, 9.072, 5.602], [-4.806, 10.192, 5.605], [-3.204, 4.535, 5.606], [-1.598, 5.666, 5.61], [-3.205, 9.06, 5.612], [-4.81, 5.661, 5.588], [-0.005, -0.01, 5.626], [-8.023, 10.197, 5.615], [0.0, 4.527, 5.626], [1.6, 5.669, 5.63], [-4.826, 6.802, 7.159], [-1.596, 6.808, 7.202], [-4.794, 11.328, 7.2], [-6.416, 7.928, 7.192], [1.591, 2.265, 7.232], [-3.216, 3.407, 7.225], [-1.616, 2.291, 7.243], [-6.407, 12.428, 7.237], [-3.21, 7.916, 7.232], [-0.004, 3.403, 7.266], [-4.855, 5.669, 8.745], [-3.243, 4.58, 8.767], [-6.408, 9.078, 8.754], [-8.028, 10.144, 8.815], [-4.789, 10.164, 8.784], [-1.61, 5.656, 8.815], [-0.007, 4.54, 8.832], [-6.427, 13.549, 8.814], [1.626, 5.653, 8.853], [-3.214, 9.004, 8.852], [-5.541, 7.866, 10.313], [2.336, 3.346, 10.525], [-3.592, 3.499, 10.567], [-3.185, 6.535, 10.629], [-1.114, 2.577, 10.826], [-5.092, 11.22, 10.914], [-0.06, 5.155, 11.132], [-7.626, 9.448, 11.234], [-2.719, 9.181, 11.351], [2.61, 5.031, 12.556], [0.968, 2.701, 12.618], [-6.347, 7.057, 12.676], [-5.045, 9.291, 12.657], [-2.744, 4.942, 12.736], [-1.239, 7.161, 12.827], [-1.734, 2.691, 13.926], [-3.764, 7.257, 14.084], [-5.939, 11.762, 13.882], [-7.526, 9.476, 13.986], [-0.038, 4.892, 13.979], [-2.068, 9.467, 14.128], [2.588, 4.985, 15.252], [-2.743, 4.972, 15.414], [-4.87, 9.521, 15.35], [0.975, 2.699, 15.397], [-1.17, 7.219, 15.528], [-6.51, 7.182, 15.422], [-0.077, 4.948, 16.831], [-2.245, 9.489, 16.941], [-7.571, 9.509, 16.737], [-6.024, 11.819, 16.623], [-1.688, 2.693, 16.676], [-3.887, 7.253, 16.791]]}, "structure_relaxed_in_r2scan": {"lattice_angstrom": [[3.205, 4.532, 0.0], [-9.614, 9.064, 0.0], [-2.466, -0.449, 33.624]], "species": ["Ga", "Ga", "Ga", "Ga", "Ga", "Ga", "Hf", "Hf", "Hf", "Ga", "Ga", "Ga", "Ga", "Ga", "P", "B", "B", "P", "B", "P", "B", "B", "P", "P", "P", "P", "B", "B", "P", "P", "P", "B", "B", "B", "B", "B", "P", "P", "B", "B", "P", "B", "P", "P", "P", "B", "P", "B", "B", "P", "P", "P", "B", "B", "B", "P", "B", "P", "B", "P", "B", "P", "B", "P", "B", "P", "B", "P", "B", "P", "B", "P", "B", "P", "B", "P", "B", "P", "B", "P", "B", "P", "B", "P", "B", "P", "B", "P", "B", "P", "B", "P", "B", "P", "B", "P", "B", "P", "B", "P", "B", "P", "B", "P", "B", "P", "B", "P", "B", "P", "B", "P", "B", "P", "B", "P", "B", "P", "B", "P", "B", "P", "B", "P", "B", "P", "B", "P", "B", "P", "B", "P", "B", "P", "B", "B", "B", "P", "B", "P", "B", "P", "P", "P", "P", "B", "B", "P", "P", "P", "B", "B", "P", "B", "Ga", "Ga", "Ga", "Hf", "Ga", "Ga", "Hf", "Hf", "Ga", "Ga", "Ga", "Ga", "Ga", "Ga", "Ga", "Hf", "Hf", "Hf", "Ga", "Ga", "Ga", "Ga", "Ga", "Ga", "Ga", "Ga", "Ga", "Hf", "Hf", "Hf", "Ga", "Ga", "Ga"], "cartesian_positions_angstrom": [[-2.517, 9.99, -15.777], [-7.564, 10.076, -15.78], [-3.964, 7.94, -15.563], [-0.183, 5.577, -15.538], [-1.674, 3.33, -15.469], [-6.047, 12.262, -15.621], [-6.603, 7.762, -14.422], [1.068, 3.225, -14.256], [-1.348, 7.871, -14.176], [-5.155, 10.096, -13.965], [-4.321, 6.09, -13.912], [1.58, 5.975, -13.836], [-1.931, 5.126, -13.583], [-8.807, 9.57, -13.636], [-3.122, 8.0, -12.066], [-4.784, 11.316, -12.101], [-4.752, 6.915, -12.013], [-6.415, 12.419, -12.071], [1.491, 2.263, -12.027], [-3.161, 3.362, -11.932], [-1.602, 6.763, -11.965], [-1.616, 2.257, -11.896], [-6.406, 7.958, -11.95], [-0.084, 3.421, -11.925], [-4.779, 5.715, -10.448], [-4.784, 10.192, -10.482], [-3.148, 9.106, -10.44], [-3.216, 4.558, -10.382], [-8.041, 10.192, -10.439], [1.594, 5.632, -10.374], [-1.602, 5.663, -10.385], [-6.43, 13.564, -10.42], [-6.413, 9.109, -10.404], [-0.01, 4.543, -10.355], [-4.785, 6.83, -8.83], [-4.785, 11.325, -8.848], [-3.18, 7.967, -8.835], [-3.195, 3.411, -8.798], [-1.598, 2.256, -8.789], [-1.595, 6.816, -8.802], [-6.397, 12.441, -8.826], [1.601, 2.259, -8.821], [-6.397, 7.95, -8.824], [0.002, 3.393, -8.791], [-4.792, 5.678, -7.225], [-3.186, 9.067, -7.212], [-4.791, 10.193, -7.231], [-3.192, 4.539, -7.2], [0.011, -0.01, -7.22], [-8.002, 10.195, -7.216], [-1.588, 5.67, -7.21], [1.61, 5.657, -7.199], [-6.401, 9.064, -7.211], [0.007, 4.523, -7.195], [-4.802, 11.328, -5.618], [-6.402, 7.932, -5.611], [-1.594, 6.798, -5.605], [-3.198, 3.403, -5.606], [-4.802, 6.798, -5.612], [-3.197, 7.931, -5.608], [1.603, 2.265, -5.608], [-6.404, 12.461, -5.615], [-1.599, 2.261, -5.602], [0.0, 3.399, -5.601], [-6.409, 9.064, -4.006], [-4.807, 10.197, -4.006], [-3.205, 4.532, -4.006], [-1.602, 5.665, -4.006], [-3.205, 9.064, -4.006], [-4.807, 5.665, -4.006], [0.0, 0.0, -4.006], [-8.012, 10.197, -4.006], [0.0, 4.532, -4.006], [1.602, 5.665, -4.006], [-4.807, 11.33, -2.403], [-6.409, 7.931, -2.403], [-1.602, 6.798, -2.403], [-3.205, 3.399, -2.403], [-4.807, 6.798, -2.403], [-3.205, 7.931, -2.403], [1.602, 2.266, -2.403], [-6.409, 12.463, -2.403], [-1.602, 2.266, -2.403], [0.0, 3.399, -2.403], [-6.409, 9.064, -0.801], [-4.807, 10.197, -0.801], [-3.205, 4.532, -0.801], [-1.602, 5.665, -0.801], [-3.205, 9.064, -0.801], [-4.807, 5.665, -0.801], [0.0, 0.0, -0.801], [-8.012, 10.197, -0.801], [0.0, 4.532, -0.801], [1.602, 5.665, -0.801], [-4.807, 11.33, 0.801], [-6.409, 7.931, 0.801], [-1.602, 6.798, 0.801], [-3.205, 3.399, 0.801], [-4.807, 6.798, 0.801], [-3.205, 7.931, 0.801], [1.602, 2.266, 0.801], [-6.409, 12.463, 0.801], [-1.602, 2.266, 0.801], [0.0, 3.399, 0.801], [-6.409, 9.064, 2.403], [-4.807, 10.197, 2.403], [-3.205, 4.532, 2.403], [-1.602, 5.665, 2.403], [-3.205, 9.064, 2.403], [-4.807, 5.665, 2.403], [0.0, 0.0, 2.403], [-8.012, 10.197, 2.403], [0.0, 4.532, 2.403], [1.602, 5.665, 2.403], [-4.807, 11.33, 4.006], [-6.409, 7.931, 4.006], [-1.602, 6.798, 4.006], [-3.205, 3.399, 4.006], [-4.807, 6.798, 4.006], [-3.205, 7.931, 4.006], [1.602, 2.266, 4.006], [-6.409, 12.463, 4.006], [-1.602, 2.266, 4.006], [0.0, 3.399, 4.006], [-6.411, 9.066, 5.6], [-4.801, 10.187, 5.595], [-3.194, 4.539, 5.61], [-1.587, 5.665, 5.599], [-3.205, 9.056, 5.612], [-4.806, 5.652, 5.578], [0.005, -0.015, 5.62], [-8.014, 10.195, 5.617], [0.008, 4.531, 5.622], [1.612, 5.661, 5.62], [-4.804, 6.795, 7.143], [-1.583, 6.822, 7.175], [-4.779, 11.322, 7.19], [-6.399, 7.92, 7.173], [1.595, 2.275, 7.21], [-3.201, 3.413, 7.22], [-1.613, 2.281, 7.228], [-6.4, 12.421, 7.224], [-3.197, 7.918, 7.221], [-0.008, 3.404, 7.242], [-4.826, 5.662, 8.724], [-3.202, 4.606, 8.775], [-6.399, 9.08, 8.729], [-8.023, 10.153, 8.769], [-4.768, 10.152, 8.761], [-1.606, 5.727, 8.79], [-0.036, 4.528, 8.834], [-6.409, 13.544, 8.792], [1.647, 5.624, 8.816], [-3.19, 8.992, 8.87], [-5.634, 7.81, 10.244], [2.652, 3.463, 10.641], [-3.214, 3.674, 10.692], [-3.183, 6.746, 10.623], [-0.752, 2.621, 10.613], [-4.869, 11.22, 10.872], [-0.048, 5.333, 11.081], [-7.538, 9.592, 11.196], [-2.475, 9.393, 11.417], [2.667, 5.193, 12.492], [1.029, 2.903, 12.555], [-6.284, 7.151, 12.748], [-4.895, 9.276, 12.496], [-2.622, 5.16, 12.747], [-1.14, 7.345, 12.781], [-1.638, 2.837, 13.802], [-3.645, 7.392, 14.012], [-5.849, 11.842, 13.626], [-7.484, 9.605, 13.915], [-0.036, 5.099, 13.97], [-1.902, 9.573, 14.184], [2.63, 5.086, 15.166], [-2.587, 5.109, 15.435], [-4.739, 9.663, 15.243], [1.044, 2.818, 15.271], [-1.047, 7.347, 15.518], [-6.38, 7.309, 15.417], [0.071, 5.088, 16.823], [-2.138, 9.62, 16.996], [-7.478, 9.626, 16.641], [-5.922, 11.927, 16.448], [-1.552, 2.832, 16.602], [-3.804, 7.4, 16.708]]}}], "notes_on_the_results": {"notes": ["in cell 1 the two interfaces together are rich in the semiconductor's anions, as the search could choose among a face's endings and add atoms; a real contact with fewer to draw on could have another barrier", "the search could add or remove atoms at the chemical potentials given, as if from a reservoir, and the interface energy includes what that gained; had the two crystals been their only source, with pure elements left over, the same cells would give 1.90 J/m², or less if those elements reacted in turn"]}, "run_times": ["structure search with the learned potential PET-MAD, 5 runs (150 to 190 atoms): 494 to 1,405 s each on 16 vCPUs (AMD EPYC, Intel Xeon).", "r²SCAN relaxation in our DFT code, 4 runs (150 to 190 atoms): 217 to 452 s each on 16 vCPUs (AMD EPYC, Intel Xeon).", "r²SCAN single point in our DFT code (154 atoms): 781 s on 16 vCPUs (AMD EPYC).", "r²SCAN single point in our DFT code, 3 runs (150 to 190 atoms): 168 to 236 s each on 16 vCPUs (AMD EPYC, Intel Xeon)."]}